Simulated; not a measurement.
{"step": "SiH2Cl2* → SiHCl2* + H*", "covered_by": "CH2CHCH2*, 4 in the cell, or 2.5 a nm²", "face": "IrSi(011)", "about": "Part of a network of reactions for the thermal atomic layer deposition of IrSi on itself. The slab was cut from the crystal at rev-vdW-DF2's lattice (a = 5.556, b = 3.295, c = 6.265 Å), and is 7.4 Å thick, with its lowest 50% of atoms held and Si outermost. In rev-vdW-DF2 it had the lowest surface energy, by only 1 to 3%, of 38 endings of 9 low-index faces that aren't polar, each in its smallest cell, at chemical potentials midway between those of the film's equilibria with its two neighbouring solids. In rev-vdW-DF2's tests of this slab with Cl, CO and an adatom, a finer k-mesh than the energies' moved an energy of adsorption by up to 0.03 eV (1.6%), and more held layers by 0.07 eV (4.1%), where the percentages are of those energies' mean size.", "method": "Plane-wave PAW DFT in our DFT code. rev-vdW-DF2 made the structures and vibrations, from starts that learned potentials proposed, and r²SCAN+rVV10, optB88-vdW and RPBE are single points on those structures. optB88-vdW is close kin to rev-vdW-DF2, so their agreement shows little. RPBE has no dispersion, so it binds large fragments too weakly, to the slab and to each other. A star marks what is adsorbed. Energies are electronic, with no zero-point energy unless they say so. PET-MAD ran with D3 dispersion. The slab is Ir48Si48, with its lowest 48 atoms held, in a cell of 1.57 nm² by 25 Å, with a dipole correction. Its k-mesh is 2×2 shifted for structures and 2×2 shifted for energies, which are extrapolated from a Gaussian smearing of 0.2 eV. Each energy had a search for lower electronic states. rev-vdW-DF2's also tested for a magnet, and the other methods have spin only where it found one. In a bond or a structure the slab's atoms are marked (s) and the layer's (l), and z is from the slab's highest atom under the layer alone. Atoms count as bonded within 1.22 times the sum of their covalent radii plus 0.1 Å, and hollows of different stacking aren't told apart. Wavenumbers are with the slab held still, so by the reduced mass the stretch of a bond to one of its atoms is too low, by up to about half where that atom is much the lighter. The layer is held still too, so the stretch of a heavy atom's bond to one of its light atoms can be several times too low. The layer's copies are spectators, and whatever the equation names is added to them. Every structure has that same count, which stay whole on the slab but are arranged anew, and its energy is taken against the layer alone, as its own search arranged it, which needn't be the lowest way. What is added can squeeze the spectators into the rest of a small cell, which can cost more than on a wide face at this coverage. Only a metal atom that is added, bare or in a complex, may bond to spectators, and not if one of its ligands is their like. Any other bond to one counts as another species, and so as another step. Whether such a layer would form, or last at a process's temperature, isn't tested here. Each reactant and product is at its lowest found, in a cell of its own with the whole layer. But SiH2Cl2* was sought by landing the free molecule, so a lower form may lie behind a barrier. A path may pass through such a form, and the values still count from the given one.", "the_layer_alone_in_rev-vdW-DF2": {"copies_by_their_bonds": {"C to 1 Ir; C to 1 Si (×2)": 4}}, "search": "The learned potential PET-MAD began 18 scans and 40 guesses with the bonds half made, tried tops in 80 further arrangements of the spectators, and refined the lowest. DFT tried 2 of its lowest paths, and a lower one may exist. Moves between sites, of the spectators too, are taken to be faster than the step.", "known_errors": ["Against 15 barriers of small molecules on Ru, Rh, Ir and NiAl, derived from measurements (three are those of functionals that match molecular beams, one of them RPBE), the mean absolute error was 0.41 eV (46% of the mean size) in rev-vdW-DF2, 0.50 (55%) in r²SCAN+rVV10, 0.35 (39%) in optB88-vdW and 0.16 (18%) in RPBE. On average rev-vdW-DF2 put the 7 from the gas 0.56 eV (77%) too low, the 5 splittings on the surface 0.29 eV (31%) too low and the 3 recombinations 0.28 eV (22%) too high. In rev-vdW-DF2, 29 differences between them of over 0.2 eV (0.87 on average) were 58% off, and 86% had the right sign. So rev-vdW-DF2 missed our pass mark (0.2 eV and 25%, with differences under 50% off and 85% right in sign). RPBE met it. Trends between faces are barely tested. No measured case had a halogen, a precursor or a large ligand, or was on Mo or a silicide.", "That check is of clean faces. Among spectators only two values were checked, water's binding among O on Ru and CO's barrier to burning among O on Rh (with 0.44 of a layer, against the measured 0.5), and the mean absolute error was 0.18 eV (20% of the mean size) in rev-vdW-DF2, 0.33 (37%) in r²SCAN+rVV10, 0.18 (21%) in optB88-vdW and 0.27 (30%) in RPBE. These are too few for a pass.", "A lower arrangement may exist. A fragment that is no step's reactant has seldom had such a start.", "Of 161 random states and tops on covered faces, a search twice as long from another seed found one lower by over 0.1 eV for 29 (18%), by 1.12 eV at most, and only a higher one for 25. It found one for 1 of the 2 that had none.", "In 14 random cases with no spin in the narrower cells, VASP's r²SCAN+rVV10 gave the saddles' heights over their two ends within 0.008 eV of this program's on average (1.0% of their mean size), and 0.04 eV at worst."], "outcome": "The top is a saddle that was converged on DFT's forces, with a negative curvature along its mode. DFT relaxations from its two sides gave the structures before and after it. Those could stop at 0.05 eV/Å, so either may be a shelf and no true minimum.", "top_above_the_reactants_eV": {"covered": {"r²SCAN+rVV10": 0.73, "optB88-vdW": 0.79, "RPBE": 1.38}, "clean": {"rev-vdW-DF2": 0.04, "r²SCAN+rVV10": 0.01, "optB88-vdW": 0.09, "RPBE": 0.13}}, "top_above_the_free_molecule_eV": {"covered": {"r²SCAN+rVV10": 0.34, "optB88-vdW": 0.3, "RPBE": 1.61, "signs": "agree"}, "clean": {"rev-vdW-DF2": -0.41, "r²SCAN+rVV10": -0.51, "optB88-vdW": -0.39, "RPBE": 0.37}}, "top_above_the_products_eV": {"covered": {"r²SCAN+rVV10": 2.54, "optB88-vdW": 2.04, "RPBE": 2.0}, "clean": {"rev-vdW-DF2": 1.67, "r²SCAN+rVV10": 1.98, "optB88-vdW": 1.47, "RPBE": 1.48}}, "reaction_energy_eV": {"covered": {"rev-vdW-DF2": -1.48, "r²SCAN+rVV10": -1.81, "optB88-vdW": -1.24, "RPBE": -0.62, "range": "1.19 eV, 92% of their mean size (0.57 eV without RPBE)", "signs": "agree"}, "clean": {"rev-vdW-DF2": -1.63, "r²SCAN+rVV10": -1.97, "optB88-vdW": -1.38, "RPBE": -1.35}}, "rise_of_the_top_from_the_clean_face_eV": {"r²SCAN+rVV10": 0.85, "optB88-vdW": 0.7, "RPBE": 1.24, "signs": "agree"}, "rates": {"about": "By transition-state theory, at kT/h over the highest in free energy of the top and the two sides, with no tunnelling, diffusion or count of equivalent paths. Where two fragments meet, a constant is per site, and is to be multiplied by both coverages. The adsorbate's atoms vibrate harmonically on a rigid slab, with imaginary modes and those under 50 cm⁻¹ raised to that, which understates the entropy of what is loosely bound. They leave out the layer's own vibrations and the entropy of its arrangements.", "°C": [200, 300, 400], "forward": {"rev-vdW-DF2_zero_point_change_to_the_top_eV": -0.1, "rev-vdW-DF2_prefactor_over_the_top_at_300_°C_per_s": "2.7e+11", "log10_rate_constant_per_s": {"rev-vdW-DF2": [4.8, 6.0, 6.9], "r²SCAN+rVV10": [4.7, 5.9, 6.8], "optB88-vdW": [4.0, 5.3, 6.3], "RPBE": [-2.3, 0.2, 1.9], "range": [7.1, 5.8, 5.0], "range_without_RPBE": [0.8, 0.7, 0.6]}}, "backward": {"rev-vdW-DF2_zero_point_change_to_the_top_eV": -0.06, "rev-vdW-DF2_prefactor_over_the_top_at_300_°C_per_s": "3.3e+13", "log10_rate_constant_per_s": {"rev-vdW-DF2": [-9.3, -5.3, -2.5], "r²SCAN+rVV10": [-12.9, -8.3, -5.0], "optB88-vdW": [-7.6, -3.9, -1.2], "RPBE": [-7.2, -3.5, -0.9], "range": [5.7, 4.8, 4.1], "range_without_RPBE": [5.3, 4.4, 3.8]}}, "from_the_gas": {"about": "Of an ideal gas that is trapped at every collision, and then either leaves or takes this step, on 15 sites a nm². It assumes a free way to where the path begins, which may be a ready hole in the layer, so the real chance may be orders of magnitude lower.", "collisions_per_site_and_s_at_10_Pa": [8000.0, 7300.0, 6700.0], "log10_chance_per_collision_if_the_way_in_is_free": {"rev-vdW-DF2": [-7.5, -6.8, -6.3], "r²SCAN+rVV10": [-7.4, -6.7, -6.2], "optB88-vdW": [-7.1, -6.5, -6.0], "RPBE": [-21.0, -18.0, -15.8], "range": [13.9, 11.5, 9.8], "range_without_RPBE": [0.4, 0.3, 0.3]}}}, "in_rev-vdW-DF2": {"apart": {"SiH2Cl2*": "it lies clear of the slab", "SiHCl2*": "Si to 2 Ir; H to 1 Ir", "H*": "H to 1 Ir"}, "along_the_path": {"before": {"eV_against_the_top_on_the_structures_mesh": -0.69, "parting_Si2–H4_Å": 1.49, "bonded": "it lies clear of the slab"}, "top": {"eV_against_the_top_on_the_structures_mesh": 0.0, "parting_Si2–H4_Å": 1.69, "bonded": "H to 1 Ir"}, "after": {"eV_against_the_top_on_the_structures_mesh": -1.0, "parting_Si2–H4_Å": 2.45, "bonded": "Si to 1 Ir; H to 1 Ir"}}, "at_the_top": {"bonds_to_the_slab_Å": {"H4–Ir(s)": [1.78]}, "own_bonds_Å": {"Cl1–Si2": 2.09, "Si2–H3": 1.48, "Si2–H4": 1.69, "Si2–Cl5": 2.09}, "bader_charge_e": -0.12, "bader_charges_e": {"Cl1": -0.74, "Si2": 2.27, "H3": -0.61, "H4": -0.32, "Cl5": -0.73}, "work_function_eV": {"the_layer_alone": 4.29, "with_it": 4.59}, "wavenumbers_cm-1": "197i 62 72 101 119 150 154 263 484 502 623 650 831 1195 2155", "to_the_nearest_spectators_Å": ["Cl5–H(l) 2.57", "Cl5–H(l) 2.60", "Si2–H(l) 2.72"], "structure_Å": "Cl1 0.00 0.00 2.94; Si2 -0.22 -1.92 2.15; H3 1.03 -2.63 2.54; H4 -1.08 -1.47 0.78; Cl5 -1.60 -2.86 3.41; Ir(s) -1.50 -0.89 -0.85; H(l) -4.00 -2.61 2.51; H(l) -1.49 -4.72 1.61; H(l) 2.35 -1.14 2.60"}}, "notes": ["In RPBE the reactant lies above the free molecule at this structure, so barriers and rates from that state mean little there."], "doubts": ["Some of these results are doubtful; see the notes after them."], "notes_on_the_results": {"doubts": ["In rev-vdW-DF2 1 of 5 starts of SiH2Cl2* on the clean face didn't stay as they were. The lowest of those became SiHCl* + Cl* + H*, 1.90 eV below the given state, which may be short-lived.", "In rev-vdW-DF2 4 of 5 starts of SiHCl2* on the clean face didn't stay as they were. The lowest of those became SiHCl* + Cl*, 0.48 eV below the given state, which may be short-lived."]}, "run_times": ["a search for a fragment's layers with the learned potential PET-MAD (208 atoms): 10,047 s on 16 vCPUs (AMD EPYC).", "anneals by molecular dynamics, and relaxations with a learned potential, and not DFT (128 atoms): 137 s on one shared H100.", "relaxations with a learned potential, and not DFT (128 atoms): 2 s on one shared H100.", "rev-vdW-DF2 relaxation of a slab in our DFT code, 5 runs (128 atoms): 119 to 173 s each on 16 vCPUs (AMD EPYC).", "rev-vdW-DF2 single point on a slab in our DFT code, with a search for lower electronic states, 3 runs (128 to 133 atoms): 147 to 446 s each on 16 vCPUs (AMD EPYC, Intel Xeon).", "a search for a fragment's poses with the learned potential PET-MAD (101 atoms): 698 s on 16 vCPUs (AMD EPYC).", "a search for a step's saddles with the learned potential PET-MAD, 2 runs (101 to 133 atoms): 1,123 to 3,286 s each on 16 vCPUs (AMD EPYC, Intel Xeon).", "a search for a fragment's poses among spectators with the learned potential PET-MAD (133 atoms): 652 s on 16 vCPUs (AMD EPYC).", "rev-vdW-DF2 search for a saddle and its ends in our DFT code, with the learned potential PET-MAD choosing the steps (133 atoms): 1,719 s on 16 vCPUs (AMD EPYC).", "r²SCAN+rVV10 single point on a slab in our DFT code, with a search for lower electronic states, 2 runs (128 to 133 atoms): 257 to 343 s each on 16 vCPUs (AMD EPYC, Intel Xeon).", "optB88-vdW single point on a slab in our DFT code, with a search for lower electronic states, 2 runs (128 to 133 atoms): 58 to 64 s each on 16 vCPUs (AMD EPYC, Intel Xeon).", "RPBE single point on a slab in our DFT code, with a search for lower electronic states, 2 runs (128 to 133 atoms): 38 to 73 s each on 16 vCPUs (AMD EPYC, Intel Xeon).", "rev-vdW-DF2 force constants of an adsorbate by finite differences in our DFT code (133 atoms): 916 s on 16 vCPUs (Intel Xeon)."]}